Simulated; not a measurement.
{"property": "capture of carriers at a defect's level", "host": "hexagonal La₂O₃", "formula": "La2O3", "space_group": "P-3m1", "defect": "Bi on a site of La", "symbol": "Bi_La", "level": "(-1/-2)", "series": ["Capture at the levels of Bi_La in hexagonal La₂O₃", "Capture at the (-1/-2) level of Bi_La in hexagonal La₂O₃, alone and with a neighbouring defect", "Capture at the (-1/-2) level of defects on a site of La in hexagonal La₂O₃", "Capture at the (-1/-2) level of Bi on a cation's site, in several hosts"], "method": "Every value is calculated by DFT, and not measured, in our plane-wave PAW DFT code. Each is under its method's name: the screened hybrid HSE06; DD-r²SCAN, which is r²SCAN with a share of 1/ε∞ = 0.225 of unscreened exact exchange; the middle-range hybrid HISS; or plain r²SCAN, whose gap is too narrow. The cell has 120 sites, on r²SCAN's lattice, with one mean-value k-point and smooth cutoffs centred on 510 eV (HSE06 and HISS) and 540 eV (DD-r²SCAN and r²SCAN). Each charge's start came from a search of many sites, shapes and spins in r²SCAN and HSE06. HSE06 relaxed those starts. To find two states that a downhill path joins, one charge's structure is then given the other charge and relaxed. Each method relaxed both states at those spins, and followed each along the line through the minima, with closed shells kept unpolarised. Lower electronic states were searched for at both minima's structures, and not at the other points. The points take a looser SCF tolerance than the default, which moved a test's energy by under 0.2 meV. Where the carrier leaves its orbital on the defect, the difference of the two curves is extended as a straight line. Levels have Kumagai and Oba's correction (Phys. Rev. B 89, 195205), and count from that method's own band edges. The ions beyond the cell are added, as a second vibration that a point charge displaces, to the relaxation energies, Huang–Rhys factors, light, barriers and cross-sections. Cross-sections follow Alkauskas, Yan and Van de Walle (Phys. Rev. B 90, 075202), on each method's anharmonic curves. All take HSE06's electron–phonon coupling with the bands within 26 meV of the edge, uncorrected for the cell's charge, and a point charge's Sommerfeld factor at HSE06's harmonic mean mass. That analysis is by our own code. There is no spin–orbit coupling, dispersion term, vibrational entropy or narrowing of the gap by vibrations.", "lab_check": {"result": "This kind missed most of the marks that were set before it was compared with measurements. Only its levels passed. The figures are HSE06's, mostly for Si, Ge and GaN, and no gate oxide or silicon nitride was checked.", "levels": "Passed in HSE06 and DD-r²SCAN, and missed in the other two. 55 of 57 were found, and missed by 0.13 eV on average (10% of the gap), and by up to 0.67. DD-r²SCAN's missed by 0.13, HISS's by 0.18 and r²SCAN's by 0.28. Differences within a host missed by 0.14 eV, which is 90% of their mean size, though those over 0.2 eV had the right sign in 93% of pairs. The only three in oxides (Ga₂O₃ and ZnO) were all about 0.4 eV too shallow (34 to 71% of their depth). HSE06's gaps of GaN and AlN are 8% too narrow, and the other hybrids' 5 to 16% too wide. Oxides' gaps may be further off.", "relaxation_energies": "Missed. 20 were too large by 0.17 eV on average (53% of the measured mean), as an offset and not a factor, and the other hybrids' were larger still. In GaN about 0.07 eV of that comes from how the measured ones are defined. Changes within a host were good to 28%, and those over 0.1 eV had the right sign in 96% of pairs. Ten phonon energies were 37% too low, largely as they leave out the ions beyond the cell.", "light": "Missed. All 16 energies were too low, by 0.45 eV on average (17%; DD-r²SCAN's missed by 12% and HISS's by 11%) and by up to 1.3 in ZnO, though changes over 0.2 eV within a host all had the right sign. Ten widths in GaN were within 11% on average, but their order was unreliable.", "cross_sections": "Missed badly. 30 of 44 got a value. The 16 that release under three times their relaxation energy were off by a median factor of 10, and by up to 10⁵. The other 14 were off by a median factor of about 6,000, and by up to 10¹⁰ or more, nearly all too low, as were all 7 at attractive centres.", "barriers": "Missed. The cross-sections' own had a value for only 11, which missed by 0.02 eV on average, or as much as their size. Of the 16 classical barriers on the curves, 8 were under 0.1 eV, and the rest were 0.12 to 2.3 eV. So a high barrier or a small cross-section here doesn't show that the real capture is slow."}, "known_error": "A random sample, of 69 levels of 25 defects, was repeated in HSE06 in a cell about twice as large, at one k-point. In gaps over 2 eV the levels moved by 0.3% of the gap on average, the relaxation energies by 1.5% of their mean and the barriers by 5% of theirs. In narrower gaps those were 1.3%, 7% and 27%, the last mostly in a few cases. Cross-sections typically moved under twofold, but at worst by over 10⁵ (in Ge). By the later, fuller set of those repeats, about one in nine distances between the minima, and one in seven Huang–Rhys factors, moved by 10% or more. Searching 26 crossings in all coordinates changed their barriers by about 20% of their mean, and lowered 5 by over 0.1 eV. In a small cell, VASP's HSE06 repeated 172 sums of the two relaxation energies to 0.3% of their mean in the wider gaps, and to 0.5% in the narrower. In one more it ended in another electronic state, and was 55% higher. A barrier that rests on an extended curve is rough. Searching 47 defects again, with three times the random moves, found a state that was over 0.1 eV lower at 5 of their 154 stable charges (3%), all in oxides.", "definitions": "Q is the mass-weighted distance along the straight line from the higher charge's minimum (x = 0) to the lower's (x = 1). A charge's relaxation energy is its energy at the other's structure above its own minimum. Its phonon energy is from the cell's curvature along Q about that minimum, and its Huang–Rhys factor counts the phonons in its relaxation. A barrier on the curves is the least classical energy at which the two states meet, with the carrier at its band's edge. Tunnelling or a crossing off the line can make a real activation energy far lower, and a repulsive centre's field adds to it. Marcus's is (released − λ)²/4λ, for the mean relaxation energy λ, where the two are within twofold. A capture is inverted if it releases more than the final charge's relaxation energy. Light's energies are vertical ones, between the level and that band's edge. They're given where they lie in the gap and both charges keep the carrier on the defect, and don't show that it glows. A width is at half height, for a Gaussian. It takes one vibration along the line for all those in the cell, and so is narrower than they would give wherever soft and stiff ones both take part. A cross-section is for direct capture by many phonons alone, into one final structure, and is the coefficient over √(3kT/m), with the density-of-states mass. It leaves out capture through excited or hydrogen-like states, other vibrations, Auger capture and light, so a real one can be far larger. The carrier is taken to be in its band, though many oxides trap holes by themselves. A host's atom between the sites, with an empty site beside it, has sometimes just swung aside by about 1 Å, with its bonds whole. A small v is a vacancy.", "notes_with_values_in_HSE06_unless_they_name_another_method": ["In this host HSE06 traps a hole with no defect, about 0.29 eV from its band's edge. So a defect binds one only by as much as its level is deeper than that.", "Some of these results are doubtful; see the notes after them."], "band_gap_eV": {"HSE06": 5.24, "DD-r²SCAN": 6.03, "HISS": 5.89, "r²SCAN": 4.23}, "level_above_valence_band_eV": {"HSE06": 3.69, "DD-r²SCAN": 4.21, "HISS": 4.25, "r²SCAN": 3.1}, "distance_between_the_minima_u½Å": {"HSE06": 5.0, "DD-r²SCAN": 4.55, "HISS": 4.58, "r²SCAN": 4.66}, "longest_move_of_an_atom_Å": {"HSE06": 0.3, "DD-r²SCAN": 0.32, "HISS": 0.31, "r²SCAN": 0.34}, "part_of_each_relaxation_energy_from_ions_beyond_the_cell_eV": 0.31, "states": [{"charge": -1, "net_spin_μB": 1, "structure_in_HSE06": "Of the host's other atoms, these have drawn together: O–La from 3.68 to 2.61 Å.", "relaxation_energy_eV": {"HSE06": 1.12, "DD-r²SCAN": 1.17, "HISS": 1.2, "r²SCAN": 1.07}, "phonon_energy_meV": {"HSE06": 16, "DD-r²SCAN": 18, "HISS": 18, "r²SCAN": 16}, "Huang_Rhys_factor": {"HSE06": 56.0, "DD-r²SCAN": 53.0, "HISS": 54.0, "r²SCAN": 52.0}}, {"charge": -2, "net_spin_μB": 0, "structure_in_HSE06": "One O lies between the sites, with 4 La at 2.35 to 2.39 Å and 3 O at 2.85 to 2.87 Å. One Bi lies on a 7-fold site of La, with 3 O at 2.35 to 2.36 Å. A 4-fold site of O is empty, 1.28 Å from the O and 2.25 Å from the Bi. Those two atoms are 3.53 Å apart.", "relaxation_energy_eV": {"HSE06": 1.2, "DD-r²SCAN": 1.26, "HISS": 1.29, "r²SCAN": 1.13}, "phonon_energy_meV": {"HSE06": 20, "DD-r²SCAN": 22, "HISS": 22, "r²SCAN": 21}, "Huang_Rhys_factor": {"HSE06": 50.0, "DD-r²SCAN": 48.0, "HISS": 49.0, "r²SCAN": 44.0}}], "electron_capture": {"reaction": "Bi_La(-1) + e⁻ → Bi_La(-2)", "centre": "repulsive", "energy_released_eV": {"HSE06": 1.55, "DD-r²SCAN": 1.82, "HISS": 1.64, "r²SCAN": 1.13}, "barrier_on_the_curves_eV": {"HSE06": 0.03, "DD-r²SCAN": 0.08, "HISS": 0.03, "r²SCAN": 0.0}, "Marcus's_barrier_eV": {"HSE06": 0.03, "DD-r²SCAN": 0.08, "HISS": 0.03, "r²SCAN": 0.0}, "emitted_light_eV": {"HSE06": 0.35, "DD-r²SCAN": 0.56, "HISS": 0.35}, "its_width_at_0_K_eV": {"DD-r²SCAN": 0.44}, "absorbed_light_that_frees_the_carrier_eV": {"HSE06": 2.68, "DD-r²SCAN": 2.99, "HISS": 2.84, "r²SCAN": 2.2}, "doubts_on_the_cross_section": "With the coupling at Bi_La(-1) instead, HSE06 gives 5.2e-18 cm².", "direct_multiphonon_cross_section_at_300_K_cm²": {"HSE06": 1e-16, "DD-r²SCAN": 2.3e-17, "HISS": 9.1e-17, "r²SCAN": 2.1e-16}, "its_range_among_the_hybrids_in_decades": 0.6, "in_HSE06": {"coupling_eV_per_u½Å": 0.008, "coupling_taken_at": "Bi_La(-2)", "Sommerfeld_factor_at_300_K": 0.052, "coefficient_at_300_K_cm³_per_s": 1.2e-09, "cross_section_cm²": {"150 K": 3.4e-17, "450 K": 1.7e-16}, "its_activation_energy_near_300_K_eV": 0.04}}, "hole_capture": {"reaction": "Bi_La(-2) + h⁺ → Bi_La(-1)", "centre": "attractive", "energy_released_eV": {"HSE06": 3.69, "DD-r²SCAN": 4.21, "HISS": 4.25, "r²SCAN": 3.1}, "barrier_on_the_curves_eV": {"DD-r²SCAN": "over 2.5", "HISS": "over 2.5"}, "Marcus's_barrier_eV": {"HSE06": 1.37, "DD-r²SCAN": 1.86, "HISS": 1.81, "r²SCAN": 0.91}, "emitted_light_eV": {"HSE06": 2.56, "DD-r²SCAN": 3.05, "HISS": 3.05, "r²SCAN": 2.03}, "its_width_at_0_K_eV": {"HSE06": 0.42, "DD-r²SCAN": 0.44, "HISS": 0.44, "r²SCAN": 0.42}, "absorbed_light_that_frees_the_carrier_eV": {"HSE06": 4.89, "DD-r²SCAN": 5.47, "HISS": 5.54, "r²SCAN": 4.22}, "doubts_on_the_cross_section": "In HSE06 the capture releases over three times its relaxation energy, where one vibration gives far too little, and other routes usually take over. An attractive centre often captures much faster through its hydrogen-like states.", "direct_multiphonon_cross_section_at_300_K_cm²": {"HSE06": "under 1e-24", "DD-r²SCAN": "under 1e-24", "HISS": "under 1e-24", "r²SCAN": "under 1e-24"}, "in_HSE06": {"coupling_eV_per_u½Å": 0.019, "coupling_taken_at": "Bi_La(-1)", "Sommerfeld_factor_at_300_K": 17.0}}, "agreement_between_methods": {"the_level_lies": {"in the gap's upper half": "HSE06, DD-r²SCAN, HISS and r²SCAN"}, "the_lower_barrier_on_the_curves_is": {"the electron's": "HSE06, DD-r²SCAN, HISS and r²SCAN"}, "the_electron's_capture_is": {"inverted": "HSE06, DD-r²SCAN, HISS and r²SCAN"}, "the_hole's_capture_is": {"inverted": "HSE06, DD-r²SCAN, HISS and r²SCAN"}, "range_of_λ_among_the_hybrids_as_percent_of_its_mean": 7}, "atoms_in_HSE06": {"orbital_that_takes_the_carrier": "By Löwdin's projections at x = 0.5 and one k-point, which can make like atoms differ, it has 57% on Bi1 (mostly p), and 1% on the half of the atoms that is furthest from the defect.", "bonds_and_near_distances_that_change_most_Å_from_-1_to_-2": ["O7–La4 2.608 → 2.353", "O8–La3 2.770 → 2.905", "La2–O9 2.771 → 2.905", "O11–La4 2.902 → 3.013", "O10–La1 2.943 → 3.054", "O8–La5 2.750 → 2.640"], "columns": "atom | place at x = 0, in Å from the defect's middle | move to x = 1, in Å | moments at x = 0 and 1, in μB | Bader charges likewise", "nearest_atoms": ["Bi1 | 0.00 0.00 0.00 | 0.00 -0.10 0.17 | 0.50 0.00 | 1.28 0.72", "O1 | 0.00 2.22 0.62 | 0.00 -0.01 0.00 | 0.06 0.00 | -1.38 -1.38", "O2 | 1.92 -1.11 0.62 | 0.16 -0.07 -0.14 | 0.06 0.00 | -1.38 -1.38", "O3 | -1.92 -1.11 0.62 | -0.16 -0.07 -0.14 | 0.06 0.00 | -1.38 -1.38", "O4 | -2.21 1.29 -1.56 | -0.08 0.06 -0.02 | 0.02 0.00 | -1.45 -1.45", "O5 | 2.21 1.29 -1.56 | 0.08 0.06 -0.03 | 0.02 0.00 | -1.45 -1.45", "O6 | 0.00 -2.59 -1.54 | 0.00 -0.09 0.04 | 0.02 0.00 | -1.45 -1.44", "O7 | 0.00 0.00 3.40 | 0.00 -0.01 0.30 | 0.04 0.00 | -1.42 -1.42", "La1 | 2.02 -1.16 3.10 | -0.05 0.01 -0.10 | 0.01 0.00 | 2.13 2.09", "La2 | -1.92 -3.43 -0.03 | 0.00 -0.05 -0.02 | 0.01 0.00 | 2.13 2.12", "La3 | 1.92 -3.43 -0.03 | 0.00 -0.05 -0.02 | 0.01 0.00 | 2.13 2.12", "O10 | 2.25 1.30 4.69 | 0.04 0.07 0.01 | 0.00 0.00 | -1.45 -1.45", "O11 | 0.00 -2.60 4.72 | 0.00 -0.09 0.00 | 0.00 0.00 | -1.45 -1.44", "La4 | 0.00 0.00 6.01 | 0.00 0.01 0.04 | 0.01 0.00 | 2.14 2.13", "La5 | 5.91 -1.10 -3.06 | 0.00 -0.01 -0.02 | 0.00 0.00 | 2.13 2.12"]}, "curves_in_HSE06": {"columns": "x | Q in u½Å | the cell's energy in eV above its own minimum, of Bi_La(-1) | of Bi_La(-2). Brackets mark a point that the curve leaves out, as one charge's electrons are changing their state there or before it, and a dash one that wasn't obtained.", "points": ["-1.79 | -8.94 | 2.621 | –", "-1.35 | -6.73 | 1.423 | (3.271)", "-0.90 | -4.50 | 0.611 | (2.390)", "-0.43 | -2.14 | 0.136 | 1.580", "0.00 | 0.00 | 0.000 | 0.896", "0.25 | 1.25 | 0.047 | 0.544", "0.50 | 2.50 | 0.193 | 0.259", "0.75 | 3.75 | 0.446 | 0.069", "1.00 | 5.00 | 0.815 | 0.000", "1.36 | 6.81 | 1.573 | 0.163", "1.69 | 8.44 | 2.499 | 0.618", "2.02 | 10.08 | 3.693 | 1.415", "2.35 | 11.76 | 5.210 | 2.615"]}, "host_crystal": {"primitive_cell_Å": ["3.9352 0.0000 0.0000", "-1.9676 3.4080 0.0000", "0.0000 0.0000 6.1270"], "supercell_matrix": [[2, 4, 0], [2, -2, 0], [-1, -2, -2]], "nearest_image_Å": 13.6, "means_over_directions_in_r²SCAN": {"optical_permittivity": 4.45, "static_permittivity": 26.2, "mean_longitudinal_optical_phonon_meV": 64}, "masses_of_one_band_and_valley_in_HSE06": {"electron": {"density_of_states": 1.0, "harmonic_mean": 1.0}, "hole": {"density_of_states": 2.3, "harmonic_mean": 1.9}}}, "notes_on_the_results": {"notes_with_values_in_HSE06_unless_they_name_another_method": ["Bi_La(-1) is never the lowest charge (a negative U), by at least 0.31 eV: 0 and -2 are equal at 4.00 eV from the valence band's edge.", "The search for starts, in HSE06 or r²SCAN, met a state well under its own lowest Bi_La(-2), at this charge or another, in which the host had rearranged further or another defect had formed. That state wasn't taken as a start.", "When the search's Bi_La(-2), which is 0.27 eV above the lowest, was given a hole, it relaxed to a state 0.25 eV above the lowest Bi_La(-1)."]}, "run_times": ["HSE06 relaxation and search for lower electronic states in our DFT code, 4 runs (120 atoms): 23 to 33 s each on one H100.", "HSE06 in our DFT code: both charges' relaxations, the points of both curves, and the searches for lower electronic states (120 atoms): 167 s on one H100.", "HSE06 relaxation of the perfect supercell, and band edges in the primitive cell, in our DFT code (120 atoms): 19 s on one H200.", "HSE06 electron–phonon couplings with the band edges in our DFT code (120 atoms): 199 s on one H100.", "DD-r²SCAN in our DFT code: both charges' relaxations, the points of both curves, and the searches for lower electronic states (120 atoms): 215 s on one H100.", "DD-r²SCAN relaxation of the perfect supercell, and band edges in the primitive cell, in our DFT code (120 atoms): 19 s on one H200.", "HISS in our DFT code: both charges' relaxations, the points of both curves, and the searches for lower electronic states (120 atoms): 203 s on one H100.", "HISS relaxation of the perfect supercell, and band edges in the primitive cell, in our DFT code (120 atoms): 31 s on one H200.", "r²SCAN in our DFT code: both charges' relaxations, the points of both curves, and the searches for lower electronic states (120 atoms): 1,074 s on 32 vCPUs (AMD EPYC 9755).", "r²SCAN relaxation of the perfect supercell, and band edges in the primitive cell, in our DFT code (120 atoms): 18 s on 32 vCPUs (AMD EPYC)."]}